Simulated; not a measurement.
{"material": "amorphous Hf₃₃Zr₃₁Ta₂₁Al₁₅ oxide", "family": "amorphous high-κ oxides", "design": {"base": "Hf", "second": "Ta", "second_percent": 21, "third": "Zr", "third_percent": 31, "fourth": "Al", "fourth_percent": 15, "nitrogen": 0}, "nominal_atomic_percent": {"Al": 4.95, "Hf": 10.89, "O": 67.0, "Ta": 6.93, "Zr": 10.23}, "method": "One cell of this glass, which learned potentials quenched from the melt and DFT then relaxed. One cell's values scatter about the glass's. Springs kept the hot anions from pairing. So fast a quench leaves more disorder than a real glass has, and the composition may really crystallise or unmix. VASP then calculated the cells in r²SCAN+rVV10 at one k-point, without spin. A cell counts as relaxed if no force is over 0.15 eV/Å. A learned potential proposes how the ions follow a strain or a field, and directions in which it slides are pinned. That can leave one cell's modulus a fifth too high. The moduli are Voigt's averages, an upper bound. Neighbours are counted within 1.32 times the cation's usual distance to its three nearest anions, and their means are over the cations. The mean bond length averages each kind of bond's median. The formation energy is from the elements' crystals and molecules, whose runs had their own cutoff and k-meshes, with no correction. The electrons' responses are plain r²SCAN's. The spectrum is of independent electrons on a finer mesh, with the empty bands raised by HSE06's shift. Tauc's line is fitted where α is 30,000 to 200,000 per cm, and no gap is given where it ends well below the cells' lowest transitions. The index is at 633 nm, from ε∞ in a finite field, with that spectrum's dispersion.", "check_against_measurements": {"summary": "Against measurements on dense films and bulk glasses of oxides and oxynitrides, this method's mean error, and its root-mean-square error in a change, were: density 1% low and 5% (45 cases); Young's modulus 18% low and 21% (29 cases); index 1% high and 3% (34 cases); dielectric constant κ 3% low and 37% (76 cases); Tauc gap 13% low and 23% (31 cases, and 1 with no value). Over amorphous materials of all sorts, they were 1% high and 2% for 50 bond lengths, and 1% high and 13% for 53 coordination numbers. No formation energy or thermal conductivity was compared.", "properties": {"density": {"bar": "met", "least_change_taken_as_resolved": "12%"}, "Young's modulus": {"bar": "missed, with an error in a change of 21% (23% among films), against a bar of 11% and 64% for predicting no change", "least_change_taken_as_resolved": "26%"}, "refractive index": {"bar": "missed, with an error in a change of 4.1% among films, against a bar of 3.5% and 19% for predicting no change", "least_change_taken_as_resolved": "7%"}, "dielectric constant κ": {"bar": "missed, with an error in a change of 37% (45% among films), against a bar of 15% and 90% for predicting no change", "least_change_taken_as_resolved": "57%"}, "Tauc gap": {"bar": "missed, with an error in a change of 23%, against a bar of 9% and 39% for predicting no change", "least_change_taken_as_resolved": "26%"}, "mean bond length": {"bar": "missed, with an error in a change of 2.7% among films, against a bar of 2% and 22% for predicting no change", "least_change_taken_as_resolved": "4%"}, "mean coordination number": {"bar": "missed, with an error in a change of 13% (15% among films), against a bar of 10% and 69% for predicting no change", "least_change_taken_as_resolved": "17%"}}}, "known_limit": "In the comparison with measurements, five of nine films with much La or Zr had a calculated κ of 1.6 to 1.8 times the measured one, though two of LaLuO₃ had a third too little. So a rise in κ that comes from adding either may not be real.", "atoms_in_the_cell": {"Al": 5, "Hf": 11, "O": 69, "Ta": 7, "Zr": 11}, "density_g_per_cm3": 6.977, "youngs_modulus_gpa": 120.527, "mean_coordination": 5.912, "mean_bond_length_angstrom": 2.051, "formation_energy_ev_per_atom": -3.481, "bulk_modulus_gpa": 105.037, "shear_modulus_gpa": 46.047, "failures": [], "structure_from_the_learned_potential": {"cubic_cell_side_angstrom": 10.963, "positions_angstrom": {"Al": [[3.094, 8.714, 4.883], [1.087, 8.529, 7.285], [10.889, 2.556, 9.858], [10.115, 5.016, 0.774], [3.146, 0.425, 5.399]], "Hf": [[0.082, 8.915, 4.316], [1.757, 5.81, 9.414], [9.687, 6.917, 8.899], [7.005, 6.377, 0.916], [9.709, 8.97, 0.947], [0.442, 0.839, 6.133], [5.253, 2.73, 7.521], [10.199, 10.734, 9.196], [0.486, 3.94, 7.028], [5.804, 2.526, 2.208], [3.63, 6.208, 6.576]], "O": [[6.419, 5.758, 4.442], [2.56, 7.499, 10.649], [4.083, 2.242, 9.169], [0.926, 1.087, 9.6], [0.746, 7.452, 8.588], [8.187, 6.938, 7.384], [5.625, 6.538, 6.812], [1.824, 3.792, 3.409], [1.663, 10.132, 5.003], [8.423, 7.549, 4.82], [4.213, 10.044, 5.246], [6.021, 0.672, 7.705], [2.572, 8.021, 6.468], [3.019, 9.914, 2.54], [4.442, 7.464, 4.704], [1.415, 1.454, 1.683], [0.438, 5.189, 5.259], [5.62, 4.741, 1.526], [8.836, 4.735, 5.061], [8.566, 5.375, 1.441], [4.159, 4.088, 6.565], [7.774, 8.318, 1.145], [8.587, 10.379, 8.036], [6.759, 2.532, 0.469], [6.12, 8.386, 9.101], [5.222, 0.545, 2.344], [9.961, 10.773, 0.288], [2.993, 1.381, 3.88], [5.796, 7.301, 2.353], [4.599, 1.602, 5.787], [0.473, 10.146, 7.7], [6.522, 9.334, 6.671], [7.083, 10.793, 10.337], [2.439, 0.641, 7.03], [9.332, 1.655, 9.669], [0.198, 4.998, 2.199], [10.502, 2.09, 7.306], [10.777, 7.994, 6.151], [0.745, 3.865, 9.039], [10.125, 5.479, 7.402], [7.466, 2.952, 3.312], [5.463, 6.29, 10.456], [6.41, 9.414, 4.029], [1.599, 2.674, 5.885], [9.416, 1.73, 2.161], [4.606, 8.837, 0.657], [3.162, 0.194, 0.098], [10.771, 5.946, 10.398], [10.491, 3.299, 0.461], [10.01, 10.514, 5.23], [2.99, 4.704, 10.523], [2.874, 6.246, 2.248], [8.052, 6.298, 9.964], [7.659, 0.791, 4.757], [1.878, 7.857, 3.81], [10.583, 6.92, 3.846], [0.549, 8.294, 1.439], [3.042, 5.414, 4.69], [10.639, 1.703, 4.239], [9.717, 8.744, 9.826], [5.051, 3.716, 3.832], [2.012, 5.271, 7.456], [6.867, 3.186, 6.372], [5.87, 4.237, 8.856], [3.744, 6.708, 8.599], [4.018, 2.583, 1.233], [3.665, 9.673, 8.936], [7.76, 10.901, 2.07], [9.87, 9.767, 2.895]], "Ta": [[9.68, 6.376, 5.64], [7.137, 4.037, 4.756], [1.286, 5.771, 3.592], [6.865, 10.163, 8.584], [9.13, 0.482, 3.655], [3.194, 0.763, 1.857], [4.229, 8.147, 9.859]], "Zr": [[4.718, 3.994, 10.654], [2.84, 0.633, 9.088], [3.242, 3.247, 4.832], [8.308, 1.249, 0.444], [6.028, 10.941, 5.563], [6.207, 9.509, 2.049], [0.269, 2.771, 2.459], [6.5, 6.239, 8.611], [2.507, 8.19, 1.613], [6.527, 7.74, 5.349], [4.681, 5.823, 3.202]]}}, "structure_relaxed_by_dft": {"cubic_cell_side_angstrom": 10.921, "positions_angstrom": {"Al": [[3.077, 8.748, 4.768], [1.065, 8.502, 7.19], [10.89, 2.529, 9.812], [10.11, 4.999, 0.744], [3.104, 0.449, 5.441]], "Hf": [[0.039, 8.872, 4.22], [1.784, 5.797, 9.343], [9.69, 6.889, 8.836], [7.006, 6.36, 0.904], [9.685, 8.915, 0.9], [0.394, 0.796, 6.094], [5.231, 2.756, 7.515], [10.122, 10.709, 9.128], [0.494, 3.899, 6.994], [5.783, 2.467, 2.213], [3.614, 6.241, 6.52]], "O": [[6.349, 5.703, 4.502], [2.556, 7.564, 10.571], [4.064, 2.231, 9.189], [0.934, 1.039, 9.571], [0.774, 7.425, 8.505], [8.2, 6.874, 7.312], [5.596, 6.595, 6.808], [1.841, 3.772, 3.378], [1.614, 10.129, 4.967], [8.363, 7.499, 4.76], [4.188, 10.036, 5.269], [5.958, 0.732, 7.671], [2.566, 8.044, 6.393], [3.11, 9.794, 2.703], [4.409, 7.465, 4.643], [1.368, 1.362, 1.756], [0.441, 5.151, 5.223], [5.592, 4.72, 1.508], [8.798, 4.689, 5.025], [8.558, 5.345, 1.421], [4.176, 4.126, 6.536], [7.751, 8.309, 1.112], [8.434, 10.389, 8.098], [6.661, 2.536, 0.434], [6.203, 8.273, 9.08], [5.181, 0.51, 2.351], [9.839, 10.729, 0.262], [2.99, 1.353, 3.873], [5.866, 7.256, 2.41], [4.529, 1.647, 5.795], [0.389, 10.087, 7.613], [6.477, 9.32, 6.663], [6.928, 10.764, 10.359], [2.43, 0.561, 7.1], [9.297, 1.69, 9.631], [0.225, 5.001, 2.163], [10.452, 2.06, 7.291], [10.724, 7.953, 6.072], [0.794, 3.833, 8.991], [10.114, 5.432, 7.371], [7.452, 2.945, 3.254], [5.451, 6.308, 10.402], [6.389, 9.43, 4.028], [1.625, 2.584, 5.876], [9.388, 1.726, 2.095], [4.627, 8.742, 0.711], [3.009, 10.906, 0.185], [10.763, 5.939, 10.34], [10.517, 3.295, 0.445], [9.927, 10.452, 5.162], [2.997, 4.728, 10.509], [2.89, 6.247, 2.212], [8.063, 6.278, 9.922], [7.599, 0.851, 4.764], [1.841, 7.8, 3.802], [10.509, 6.872, 3.789], [0.565, 8.316, 1.489], [3.044, 5.402, 4.656], [10.541, 1.729, 4.23], [9.74, 8.71, 9.76], [5.037, 3.664, 3.798], [2.019, 5.246, 7.383], [6.86, 3.175, 6.392], [5.851, 4.222, 8.857], [3.692, 6.715, 8.553], [3.96, 2.488, 1.246], [4.079, 9.743, 8.95], [7.667, 0.035, 2.092], [9.76, 9.748, 2.832]], "Ta": [[9.626, 6.34, 5.599], [7.094, 3.985, 4.744], [1.288, 5.755, 3.57], [6.689, 10.128, 8.596], [9.041, 0.51, 3.614], [3.161, 0.712, 1.912], [4.302, 8.067, 9.849]], "Zr": [[4.698, 3.929, 10.63], [2.891, 0.586, 9.116], [3.232, 3.244, 4.832], [8.237, 1.263, 0.407], [5.98, 0.024, 5.576], [6.181, 9.476, 2.048], [0.258, 2.765, 2.45], [6.54, 6.194, 8.543], [2.532, 8.185, 1.603], [6.477, 7.753, 5.291], [4.679, 5.792, 3.179]]}}, "run_times": ["melt and quench on the learned potential PET-MAD-S 1.6 (with VASP's single points, to correct its pressure), 6 runs (100 to 103 atoms): 5,325 to 7,138 s each on 4 vCPUs (AMD EPYC, Intel Xeon).", "r²SCAN+rVV10 relaxation in VASP, 6 runs (100 to 103 atoms): 414 to 3,251 s each on 16 vCPUs (AMD EPYC, Intel Xeon).", "r²SCAN response to a field in VASP, 4 runs (100 to 103 atoms): 1,704 to 2,458 s each on 16 vCPUs (AMD EPYC).", "r²SCAN+rVV10 force constants in VASP, 4 runs (100 to 103 atoms): 710 to 834 s each on 16 vCPUs (AMD EPYC).", "r²SCAN+rVV10 elastic constants in VASP, 6 runs (100 to 103 atoms): 848 to 4,474 s each on 16 vCPUs (AMD EPYC, Intel Xeon).", "HSE06 levels in VASP, 4 runs (100 to 103 atoms): 150 to 376 s each on 16 vCPUs (AMD EPYC, Intel Xeon).", "r²SCAN optical spectrum in VASP, 4 runs (100 to 103 atoms): 553 to 1,447 s each on 16 vCPUs (AMD EPYC, Intel Xeon)."]}